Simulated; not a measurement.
{"formula": "Na2AgSnBr5", "space_group": "Cmc2_1", "property": "Bader charges", "method": {"name": "r²SCAN+rVV10, with Bader's analysis of the density", "program": "our DFT code", "known_error": "In our tests on over 100 crystals, our DFT code's and VASP's mean charges of an element differed by 0.01 e in the median, and by about 0.3 e at most, in perchlorates, where our DFT code's match a calculation with all the electrons."}, "notes": ["Sites are numbered by element in the order of the structure's list, and are given only where an element's atoms differ by 0.05 e or more.", "A Bader charge is not an oxidation state: in a salt it's usually smaller, and in an alloy it also counts how the atoms share the space.", "Our own script averages the atoms' charges, and gives any maximum of the density on a bond between two like atoms of a non-metal or metalloid to those atoms.", "The values leave out spin–orbit coupling.", "The remaining notes are on the crystal's structure and ground state.", "r²SCAN+rVV10 puts Cu's and Ag's filled d levels too high, so such a compound's gap is typically 1 to 2 eV too narrow, and can close."], "caution": "The crystal's structure or ground state is in some doubt; see the notes after the results.", "structure": {"cell": {"a": 4.217, "b": 17.643, "c": 14.218}, "sites": [["Na", "4a", 0, 0.089, 0], ["Na", "4a", 0, 0.1238, 0.3931], ["Ag", "4a", 0, 0.4489, 0.2163], ["Sn", "4a", 0, 0.2297, 0.6405], ["Br", "4a", 0, 0.0602, 0.599], ["Br", "4a", 0, 0.2824, 0.2838], ["Br", "4a", 0, 0.2648, -0.0135], ["Br", "4a", 0, 0.3866, 0.6484], ["Br", "4a", 0, 0.5006, 0.8898]], "relaxed_in": "r²SCAN+rVV10", "starting_structure": "a calculated one from the Alexandria database"}, "values": {"mean_charges_e": {"Na": 0.89, "Ag": 0.48, "Sn": 1.16, "Br": -0.69}, "charges_of_unlike_sites_e": {"Br1": -0.62, "Br2": -0.64, "Br3": -0.72, "Br4": -0.71, "Br5": -0.74}, "mean_basin_volumes_Å3": {"Na": 10.9, "Ag": 23.1, "Sn": 22.7, "Br": 39.1}}, "ground_state": {"method": "r²SCAN+rVV10", "program": "our DFT code", "energy_above_hull_meV_per_atom": 68, "magnetic_order": "none"}, "notes_on_the_results": {"notes": ["The remaining notes are on the crystal's structure and ground state.", "The crystal's relaxation moved far from the starting structure."]}, "run_times": {"this_property": ["Our DFT code, r²SCAN+rVV10 single point with Bader charges (18 atoms, 96 k-points): 34 s on 16 vCPUs (Intel Xeon)."]}}